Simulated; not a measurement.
{"formula": "Sc3InS6", "space_group": "R3", "property": "Seebeck coefficient against doping and temperature", "of": {"carriers": "electrons"}, "method": {"name": "Boltzmann equation at a constant relaxation time, on r²SCAN's bands with spin–orbit coupling", "program": "The DFT code and BoltzTraP2 26.3.1", "known_error": "In our only tests with gaps over 1 eV in r²SCAN, on three oxides and TiCoSb, whose gaps reach 2.2 eV, it fell short of all 14 measured coefficients, typically by a third."}, "notes": ["BoltzTraP2 interpolated the bands from 293 k-points that symmetry leaves distinct, and misses further points near the edges by about 2 meV.", "Each mass is that of one parabolic band with as many electrons and the same conductivity or Seebeck coefficient.", "The values without an axis are for grains of all orientations side by side.", "While one sign of carrier conducts, the coefficient depends on how the relaxation time changes with energy, and not on its length. The second set of values has scattering in proportion to the density of states, which in doped crystals missed measurements by more, nearly always falling short, and sometimes had the wrong sign.", "The highest power factor is sought among the dopings of 10¹⁷ to 10²¹ per cm³ that give the coefficient the carriers' own sign, and leave the Fermi level within 0.5 eV of the gap.", "Doping only moves the Fermi level in the static crystal's bands, which is crude at 10²¹ per cm³. Phonon drag and polarons are left out, and whether the crystal can be so doped or so heated isn't calculated.", "The remaining notes are on the crystal's structure and ground state.", "The gap in r²SCAN is typically 20 to 30% too narrow, by our tests."], "caution": "Some of these results are doubtful; see the notes after them.", "structure": {"cell": {"a": 6.495, "c": 17.626}, "sites": [["Sc", "3a", 0, 0, 0], ["Sc", "3a", 0, 0, 0.1958], ["Sc", "3a", 0, 0, 0.5049], ["In", "3a", 0, 0, 0.7017], ["S", "9b", 0.0015, 0.69, 0.5972], ["S", "9b", 0.0107, 0.3102, 0.0975]], "relaxed_in": "r²SCAN", "starting_structure": "a calculated one from the Alexandria database"}, "values": {"net_doping_per_cm3": [1e+18, 1e+19, 1e+20, 1e+21], "seebeck_coefficient_microvolt_per_K": {"300 K": [-616, -418, -227, -73], "600 K": [-698, -500, -303, -117], "900 K": [-734, -535, -337, -141]}, "seebeck_coefficient_with_scattering_by_density_of_states_microvolt_per_K": {"300 K": [-558, -360, -173, -53], "600 K": [-655, -457, -263, -100], "900 K": [-706, -508, -311, -128]}, "seebeck_coefficient_by_axis_microvolt_per_K": {"a": {"300 K": [-619, -421, -230, -76], "600 K": [-702, -504, -307, -120], "900 K": [-737, -539, -341, -144]}, "c": {"300 K": [-606, -409, -216, -59], "600 K": [-683, -484, -288, -102], "900 K": [-719, -521, -323, -128]}}, "conductivity_over_relaxation_time_1e18_per_ohm_m_s": {"300 K": [0.031, 0.31, 3.0, 24], "600 K": [0.026, 0.26, 2.5, 22], "900 K": [0.022, 0.22, 2.2, 19]}, "conductivity_over_relaxation_time_by_axis_1e18_per_ohm_m_s": {"a": {"300 K": [0.035, 0.35, 3.4, 29], "600 K": [0.03, 0.3, 3.0, 26], "900 K": [0.027, 0.27, 2.6, 24]}, "c": {"300 K": [0.022, 0.22, 2.1, 15], "600 K": [0.017, 0.17, 1.6, 13], "900 K": [0.013, 0.13, 1.3, 11]}}, "undoped_seebeck_coefficient_microvolt_per_K": {"900 K": -214}, "undoped_seebeck_coefficient_with_scattering_by_density_of_states_microvolt_per_K": {"900 K": 117}, "undoped_seebeck_coefficient_by_axis_microvolt_per_K": {"a": {"900 K": -350}, "c": {"900 K": 154}}, "undoped_conductivity_over_relaxation_time_1e18_per_ohm_m_s": {"900 K": 0.00018}, "undoped_conductivity_over_relaxation_time_by_axis_1e18_per_ohm_m_s": {"a": {"900 K": 0.0002}, "c": {"900 K": 0.00015}}, "undoped_carriers_of_each_sign_per_cm3": {"900 K": 4900000000000000.0}, "fermi_level_above_the_conduction_band_bottom_eV": {"300 K": [-0.12, -0.06, 0.0, 0.12], "600 K": [-0.3, -0.18, -0.06, 0.1], "900 K": [-0.5, -0.32, -0.14, 0.08]}, "conductivity_mass_in_electron_masses": {"300 K": [0.91, 0.92, 0.94, 1.2], "600 K": [1.1, 1.1, 1.1, 1.3], "900 K": [1.3, 1.3, 1.3, 1.5]}, "seebeck_mass_in_electron_masses": {"300 K": [2.6, 2.6, 2.6, 2.5], "600 K": [2.4, 2.4, 2.4, 2.2], "900 K": [2.1, 2.1, 2.1, 1.9]}, "highest_power_factor_over_relaxation_time_1e10_W_per_m_K2_s": {"300 K": 18, "600 K": 34, "900 K": 42}, "doping_at_that_power_factor_per_cm3": {"300 K": 3e+20, "600 K": 5e+20, "900 K": 6e+20}, "seebeck_coefficient_at_that_power_factor_microvolt_per_K": {"300 K": -150, "600 K": -174, "900 K": -183}, "gap_of_these_bands_eV": 1.77}, "ground_state": {"method": "r²SCAN", "program": "dft", "energy_above_hull_meV_per_atom": 45, "magnetic_order": "none"}, "notes_on_the_results": {"notes": ["The bands have a gap of 1.77 eV, against a gap of 1.79 eV without spin–orbit coupling.", "Within 0.3 eV of their bottom, the conduction bands have minima at the zone-boundary point k = (0, 0.5, 1) (3 valleys). Here k is in the reciprocal axes of the conventional cell. Valleys with a barrier of under 15 meV between them count as one.", "The undoped values hang on the gap, and the coefficient above all on the assumption that electrons and holes have the same relaxation time. At 900 K the two sets disagree even in its sign, so the bands alone don't settle it. At 900 K they hold only for a perfect crystal, since a real one's defects can outnumber so few carriers. At 900 K the coefficient can be tens of μV/K off, since the sums count no state over 18 kT from the Fermi level. At 300 and 600 K the gap is too wide for the sums to give them."]}, "run_times": {"this_property": ["r²SCAN+SOC single point with band energies, 3 runs (10 atoms, 50 k-points): from 18 s (bands at 40 k-points) to 38 s (bands at 170 k-points) on 16 vCPUs (AMD EPYC), summing to 89 s.", "BoltzTraP2, band interpolation and Boltzmann transport (10 atoms, 18 bands, 293 irreducible k-points): 9 s on 4 vCPUs (AMD EPYC).", "BoltzTraP2, band interpolation and search for valleys (10 atoms, 18 bands, 293 irreducible k-points): 5 s on 4 vCPUs (AMD EPYC).", "Together these used 25 vCPU-minutes."]}}